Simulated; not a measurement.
{"formula": "Pt2SnS6", "space_group": "C2/m", "property": "point defect", "of": {"defect": "S vacancy", "site": ["S", "4i", 0.3257, 0, 0.9016]}, "method": {"name": "DD-RSH-CAM supercell at one k-point, with the atoms held where r²SCAN+rVV10 left them after a search in PBEsol, and corrected for its size", "program": "VASP 6.6.1, with our DFT code for the band gap and the permittivities, and pydefect 0.10.1 for the correction", "known_error": "Seven anion vacancies' levels were 0.2 eV from measured ones on average."}, "notes": ["Charges from +2 to −2 were calculated, in a supercell of 54 atoms whose images lie 10.7 Å apart. There, at one mean-value k-point, away from Γ, VASP relaxed 16 defect structures with PBEsol, and then, with r²SCAN+rVV10, the best at each charge that the defect held. A relaxation stops, often at its first step in the second functional, once it is predicted to gain under 4 meV more in the first or 8 meV in the second, and that gain is counted. One that runs out of steps may have up to 50 meV left. The size correction (after Kumagai and Oba) uses a static permittivity of 6.4 to 16.0 by axis. Of three sites it is on the one that is lowest at a charge of +2, by 0.42 and 0.46 eV in PBEsol. Its other charges were started only there, and on another site its levels may differ.", "The remaining notes are on the crystal's structure and ground state.", "The gap in r²SCAN+rVV10 is typically 20 to 30% too narrow, by our tests."], "caution": "Some of these results are doubtful; see the notes after them.", "structure": {"cell": {"a": 11.417, "b": 3.579, "c": 9.937, "beta": 113.78}, "sites": [["Pt", "4i", 0.3312, 0, 0.6641], ["Sn", "2a", 0, 0, 0], ["S", "4i", 0.0165, 0, 0.2647], ["S", "4i", 0.3206, 0, 0.42], ["S", "4i", 0.3257, 0, 0.9016]], "relaxed_in": "r²SCAN+rVV10", "starting_structure": "a calculated one from the Alexandria database"}, "values": {"host_band_gap_eV": 1.99, "stable_charges": [2, 1, 0, -1], "further_charges_may_be_stable": true, "transition_levels": [{"charges": "+2/+1", "above_valence_band_eV": 0.01, "below_conduction_band_eV": 1.99}, {"charges": "+1/0", "above_valence_band_eV": 1.34, "below_conduction_band_eV": 0.66}, {"charges": "0/-1", "above_valence_band_eV": 1.77, "below_conduction_band_eV": 0.22}]}, "ground_state": {"method": "r²SCAN+rVV10", "program": "our DFT code", "energy_above_hull_meV_per_atom": 0, "magnetic_order": "none"}, "notes_on_the_results": {"notes": ["VASP then ran DD-RSH-CAM on five of the defect's structures and on the perfect cell, with the atoms held. Those are the states that were stable in r²SCAN or might become so, and the hybrid hasn't tested any other charge. The valence-band top is the perfect cell's highest level, moved by r²SCAN's step from its k-point to the true top, and the gap of 2.0 eV is DD-RSH-CAM's by our DFT code. These values leave out spin–orbit coupling, which widens the ground state's gap by 0.02 eV. DD-RSH-CAM's share of exact exchange falls from 100% at short range to 10% at long range, which is the inverse of the crystal's electronic permittivity, and is half way between at 0.4 Å. Where a band edge is made of d levels whose shell isn't full, DD-RSH-CAM's gap can be far too wide: by 1 to 3 eV in the monoxides from MnO to NiO (Liu et al., 2020, J. Phys.: Condens. Matter 32, 015502). In our tests it is 0.7 eV too wide in TiO₂, whose shell is empty, and in LiCoO₂, whose cobalt has no moment, it is 6.5 eV where HSE06 gives 4.2.", "As the Fermi level rises through the gap, the defect's charge seems to go from +2 to +1, then 0, then −1. (+2/+1) lies 0.01 eV above the valence-band top and 1.99 eV below the conduction-band bottom. (+1/0) lies 1.34 eV above the valence-band top and 0.66 eV below the conduction-band bottom. (0/−1) lies 1.77 eV above the valence-band top and 0.22 eV below the conduction-band bottom.", "Counting from the valence-band top, the study from r²SCAN+rVV10's energies, in HSE06's gap of 1.9 eV, has (+2/+1) at 0.13 eV; (+1/0) at 1.18 eV; (0/−1) at 1.66 eV. That puts (+2/+1) 1.79 eV, (+1/0) 0.75 eV and (0/−1) 0.27 eV below HSE06's conduction-band bottom.", "At a charge of +2, its nearest Pt (at first 2.39 Å away) moves about 0.1 Å outwards, and its 2 nearest Sn (at first 2.56 Å away) move about 0.2 Å outwards. At a charge of +1, with one unpaired electron and 81% of the atoms' spin on one Pt and one S, its nearest Pt (at first 2.39 Å away) moves about 0.05 Å outwards, and its 2 nearest Sn (at first 2.56 Å away) move about 0.2 Å outwards. At a charge of 0, its nearest Pt (at first 2.39 Å away) moves about 0.05 Å inwards, and its 2 nearest Sn (at first 2.56 Å away) move by up to 0.2 Å outwards and 0.1 Å inwards. At a charge of −1, with one unpaired electron and 69% of the atoms' spin on one Pt and one S, its nearest Pt (at first 2.39 Å away) moves by under 0.05 Å on average, and its 2 nearest Sn (at first 2.56 Å away) move by up to 0.3 Å outwards and 0.6 Å inwards.", "That near the valence-band top, and at so high a charge, (+2/+1) may not lie in the gap at all, given the error of the correction for the cell's size.", "The study in r²SCAN has these doubts, which the hybrid hasn't tested. A separate search, for the crystal's doping limits, found this defect lower, with a formation energy at the valence-band top of 3.11 eV at a charge of −1 and 5.11 eV at −2, though perhaps on another site. So a stable charge or a level may be missing or wrong here."]}, "run_times": {"this_property": ["Our DFT code, r²SCAN DFPT permittivity and Born charges with their ground state (9 atoms, 120 k-points, further k-points of its own for the field's response): 32 s on 16 vCPUs (AMD EPYC).", "Our DFT code, RPA@r²SCAN dielectric matrix at one q-point with its ground state (9 atoms, 3 k-points, 775 empty bands, 150 eV screening cutoff): 12 s on 16 vCPUs (Intel Xeon).", "Our DFT code, DD-RSH-CAM single point (9 atoms, 120 k-points): 1.8 min on 16 vCPUs (Intel Xeon).", "Our DFT code, DD-RSH-CAM's screened stand-in single point with band energies (9 atoms, 120 k-points, bands at 9 k-points): 3.4 min on 16 vCPUs (Intel Xeon).", "Our DFT code, r²SCAN single point, 2 runs (9 atoms): 9 s (54 k-points) and 17 s (240 k-points) on 4 vCPUs (AMD EPYC).", "Our DFT code, r²SCAN single point with band energies, 4 runs (9 atoms, 54 k-points): from 10 s (bands at 15 k-points) to 17 s (bands at 103 k-points) on 4 vCPUs (AMD EPYC), summing to 50 s.", "Our DFT code, HSE06 single point with band energies (9 atoms, 120 k-points, bands at 8 k-points): 2.9 min on 16 vCPUs (Intel Xeon).", "Our DFT code, r²SCAN single point with band energies (9 atoms, 135 k-points, bands at 4 k-points): 14 s on 4 vCPUs (Intel Xeon).", "Our DFT code, r²SCAN DFPT Γ-point phonons, permittivity and Born charges with their ground state (9 atoms, 120 k-points, further k-points of its own for the field's response): 1.8 min on 16 vCPUs (Intel Xeon).", "pydefect, finite-size charge corrections, 20 runs: 2 to 3 s each on 4 vCPUs, summing to 47 s.", "Its runs, timed or not, include those on the perfect crystal, and the semilocal search for the defect's structures."]}}